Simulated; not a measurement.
{"formula": "Sr2CrPt4Ga3", "space_group": "P-4m2", "property": "Bader charges", "method": {"name": "r²SCAN, with Bader's analysis of the density", "program": "our DFT code", "known_error": "In our tests on over 100 crystals, our DFT code's and VASP's mean charges of an element differed by 0.01 e in the median, and by about 0.3 e at most, in perchlorates, where our DFT code's match a calculation with all the electrons."}, "notes": ["Sites are numbered by element in the order of the structure's list, and are given only where an element's atoms differ by 0.05 e or more.", "A Bader charge is not an oxidation state: in a salt it's usually smaller, and in an alloy it also counts how the atoms share the space.", "Our own script averages the atoms' charges, and gives any maximum of the density on a bond between two like atoms of a non-metal or metalloid to those atoms.", "Electrons between the atoms, as in an electride, count as an atom's unless the density has a maximum there.", "The values leave out spin–orbit coupling.", "The remaining notes are on the crystal's structure and ground state.", "r²SCAN puts the magnetic metals Cr, Fe and Co too low in energy beside many of their compounds, so one that has been made can seem unstable, most of all where that element is among its competing phases.", "r²SCAN can give a metal moments that are too large, or that the real one lacks, and can choose the wrong order."], "values": {"mean_charges_e": {"Sr": 1.41, "Cr": 0.81, "Pt": -1.23, "Ga": 0.43}, "charges_of_unlike_sites_e": {"Pt1": -0.91, "Pt2": -0.91, "Pt3": -1.55, "Ga1": 0.39, "Ga2": 0.45}, "mean_basin_volumes_Å3": {"Sr": 17.6, "Cr": 13.3, "Pt": 25.6, "Ga": 15.0}}, "structure": {"cell": {"a": 4.238, "c": 10.896}, "sites": [["Sr", "2g", 0, 0.5, 0.2509], ["Cr", "1a", 0, 0, 0], ["Pt", "1c", 0.5, 0.5, 0.5], ["Pt", "1d", 0, 0, 0.5], ["Pt", "2g", 0, 0.5, 0.8621], ["Ga", "1b", 0.5, 0.5, 0], ["Ga", "2g", 0, 0.5, 0.6295]], "relaxed_in": "r²SCAN", "starting_structure": "a calculated one from the Alexandria database"}, "ground_state": {"method": "r²SCAN", "program": "our DFT code", "energy_above_hull_meV_per_atom": 26, "magnetic_order": "antiferromagnetic"}, "run_times": {"this_property": ["Our DFT code, r²SCAN single point with Bader charges (20 atoms, 216 k-points, spin-polarised): 94 s on 16 vCPUs (AMD EPYC)."]}}